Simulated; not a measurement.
{"film": "amorphous InGaZnO₄ (cooled at 3 K/ps)", "defect": "one added H", "method": "Plane-wave PAW DFT in VASP 6.6.1, with the potentials In_d, Ga_d_GW, Zn, O and H, at 450 eV, in a periodic amorphous cell of about 72 metal atoms, made self-consistent at the one k-point (¼, ¼, ¼). Each run begins with a rough one in PBEsol, which in a charged cell gives a BRMIX warning, as it starts from neutral atoms. Every run is a single point at a structure that r²SCAN relaxed in our DFT code, in a cell that a learned potential had quenched. A defect's structure is a minimum from a search about one site. It needn't be the lowest there, nor its charge the stable one. The cell has one defect for about 100 O, and a uniform background cancels any charge. Its O are matched to the perfect film's by the least movement, which also names any vacant site, and a distance from the defect is from the nearest of that site and its H. The O K edge is the absorption of X-rays by one O's 1s electron, in the dipole approximation, as the mean of three polarisations. The cell is made self-consistent, without spin, with a whole 1s electron or half of one taken from that O and from the cell, in the meta-GGA r²SCAN or LAK. With that density held, the empty levels are found at four special k-points. A line's energy is its level, plus the cost in total energy of the whole hole in the same functional, plus one constant for each method, which puts crystalline ZnO's highest peak at 537.6 eV, the median of seven published spectra, which span 1.1 eV. Lines are Gaussians, 1 eV wide at half height, and there are no vibrations or excitations of a second electron. Everything is for 528 to 548 eV. The edge is where the cross-section first reaches 0.25 Mb, the mean energy is weighted by it, and a peak is a maximum that stands out by 3% of the highest. An initial-state shift is the depth of r²SCAN's 1s level with no hole, less the mean in the perfect cell. For that, the levels of the half of the atoms that lie furthest from the defect are aligned with the perfect cell's. The O is the hydroxyl's, or at a vacancy the one within 4 Å whose level the vacancy changes most, up or down. It's compared with the O at the same site of the perfect film. A film's spectrum would be the mean over all its O. The initial-state shifts aren't corrected for the charged defect's periodic images or background. In, Ga and Zn count as bonded to O within 2.65, 2.35 and 2.5 Å, and to H within 2.45, 2.2 and 2.25, and H to O within 1.3.", "film's_making": "The film is modelled by 8 cubic, periodic and stoichiometric cells of 168 atoms, with no surface and no hydrogen of their own. A learned potential cooled each from a melt, at 3 K/ps from 1,900 to 700 K, at no pressure. r²SCAN relaxed the cells to zero pressure, though a cube keeps a shear stress of about 1 GPa, and aged them: it put a vacancy (neutral, and +2) or a proton at each O, or a hydride beside each metal atom, relaxed, undid that and relaxed again, and kept any form that was over 0.04 eV lower with no O–O or metal–metal bond. A wider search can still find lower ones. A sputtered or ALD film isn't made so, and its structure may differ.", "known_errors": "At three sites in r²SCAN with a whole hole, a 3×3×3 mesh in place of the four k-points changed the cross-section by 1% on average, and moved the edge and peaks by at most 0.1 eV, though a faint peak can come or go. No larger cell was tried, and no second code has repeated a spectrum.", "lab_check": "Six measured peaks of crystalline β-Ga₂O₃, In₂O₃ and Mg(OH)₂ were compared with our nearest ones. On the scale that we had fixed beforehand, from the highest peaks of ZnO and MgO, r²SCAN's with a whole hole were 1.0 eV off on average, or 30% of the peaks' spacing, which misses our bar of 15%. That matched different peaks of MgO, so after seeing the spectra we set the scale here on ZnO alone. On it the miss is 0.5 eV (15%) with a whole hole in either functional, which is no fresh test. Half a hole does as well on the oxides, but gives no separate first peak in the hydroxide. The heights weren't checked, and we found no measured spectrum of a film like these or of a defect.", "series": "O K edges: added H atoms in amorphous InGaZnO₄ (cooled at 3 K/ps)", "cell": {"name": "cell 1, site 114, from a later search", "atoms_with_no_defect": "In24 Ga24 Zn24 O96", "side_Å": 12.86, "film's_density_g/cm³": 5.88}, "charge": "+1", "hydrogen_is": "a hydroxyl", "atoms_within_4_Å_of_the_defect_or_described_below,_by_their_numbers_in_this_cell,_xyz_in_Å": "H 168: 0.00 0.00 0.00; O 109: 0.72 0.47 -0.48; O 110: -1.30 -1.26 0.11; Ga 33: 1.35 -0.95 -1.66; O 101: -1.05 0.81 2.19; Ga 44: -2.31 -0.05 1.19; O 158: -0.22 -0.65 -2.67; In 4: 1.94 1.91 0.50; O 114: -2.52 1.17 -0.33; Zn 63: 0.58 -0.25 2.79; O 164: 1.97 -2.06 -0.31; In 15: -1.92 0.69 -2.24; O 97: 1.65 1.24 2.45; Zn 69: -1.88 -2.28 -1.47; O 87: 0.30 -2.17 2.54; Zn 65: -1.72 2.87 0.30; O 128: 0.10 3.37 0.72; In 5: -1.46 -2.92 1.46; Ga 29: 1.62 -2.90 1.36; O 99: 2.48 0.29 -2.61; O 78: 3.77 0.54 0.12; O 83: 1.92 3.02 -1.41; In 8: 1.14 1.81 -3.24; O 123: -2.82 -1.56 2.34; Zn 60: 3.71 -1.40 0.36", "about_this_form": ["The film doesn't go back once this defect is undone, so its changes include a lasting rearrangement."], "O": "atom 109", "is": "a hydroxyl's O", "neighbours_(and_how_many_O_each_metal_has)": "Ga at 1.95 Å (5 O), In at 2.12 Å (6 O); H at 0.982 Å", "from_the_defect_Å": 0.98, "in_the_perfect_film": "Ga at 1.80 Å (4 O), In at 2.08 Å (6 O), In at 2.31 Å (5 O)", "moved_from_there_Å": 0.58, "initial-state_shift_in_r²SCAN_eV": 0.11, "of_which_the_change_from_the_perfect_film_eV": 0.75, "absorption_in_the_perfect_film": {"cross-section_in_Mb_at_every_0.5_eV_from_528_eV": {"r²SCAN, whole hole": "0.00 0.00 0.00 0.00 0.01 0.03 0.07 0.18 0.42 0.76 0.96 0.93 0.73 0.57 0.51 0.48 0.57 0.73 0.82 0.88 0.88 0.78 0.71 0.72 0.67 0.54 0.48 0.48 0.45 0.39 0.35 0.33 0.32 0.31 0.31 0.30 0.30 0.30 0.28 0.28 0.30", "r²SCAN, half a hole": "0.00 0.00 0.00 0.01 0.02 0.05 0.11 0.23 0.43 0.68 0.92 0.97 0.77 0.63 0.57 0.55 0.63 0.75 0.89 1.02 1.01 0.94 0.96 0.94 0.81 0.71 0.65 0.60 0.55 0.51 0.47 0.43 0.39 0.37 0.36 0.38 0.37 0.33 0.31 0.32 0.33", "LAK, whole hole": "0.00 0.00 0.00 0.00 0.01 0.03 0.08 0.19 0.44 0.76 0.91 0.89 0.73 0.58 0.49 0.46 0.56 0.71 0.80 0.86 0.85 0.74 0.66 0.67 0.63 0.53 0.48 0.47 0.45 0.38 0.34 0.33 0.32 0.31 0.30 0.30 0.30 0.29 0.27 0.28 0.30"}, "peaks_in_eV_(and_Mb)": {"r²SCAN, whole hole": "533.1 (0.98), 537.7 (0.90)", "r²SCAN, half a hole": "533.3 (0.99), 537.7 (1.03)", "LAK, whole hole": "533.1 (0.92), 537.7 (0.87)"}, "edge_eV": {"r²SCAN, whole hole": 531.69, "r²SCAN, half a hole": 531.56, "LAK, whole hole": 531.64}, "mean_energy_eV": {"r²SCAN, whole hole": 538.36, "r²SCAN, half a hole": 538.61, "LAK, whole hole": 538.35}}, "absorption_with_the_defect": {"cross-section_in_Mb_at_every_0.5_eV_from_528_eV": {"r²SCAN, whole hole": "0.00 0.00 0.00 0.00 0.00 0.00 0.00 0.00 0.02 0.05 0.13 0.28 0.47 0.61 0.71 0.77 0.71 0.62 0.67 0.93 1.28 1.41 1.19 1.00 0.97 0.96 0.87 0.71 0.56 0.50 0.49 0.47 0.45 0.46 0.43 0.37 0.31 0.29 0.30 0.34 0.35", "r²SCAN, half a hole": "0.00 0.00 0.00 0.00 0.00 0.00 0.01 0.02 0.04 0.09 0.17 0.30 0.42 0.51 0.59 0.54 0.46 0.48 0.54 0.59 0.73 1.03 1.29 1.26 1.22 1.34 1.37 1.16 0.89 0.75 0.74 0.71 0.66 0.59 0.51 0.45 0.39 0.37 0.41 0.44 0.41", "LAK, whole hole": "0.00 0.00 0.00 0.00 0.00 0.00 0.00 0.00 0.01 0.04 0.10 0.24 0.44 0.60 0.72 0.81 0.76 0.64 0.65 0.88 1.24 1.40 1.17 0.94 0.90 0.91 0.87 0.75 0.58 0.50 0.47 0.46 0.45 0.46 0.44 0.38 0.32 0.29 0.29 0.32 0.35"}, "peaks_in_eV_(and_Mb)": {"r²SCAN, whole hole": "535.5 (0.77), 538.4 (1.42)", "r²SCAN, half a hole": "535.1 (0.60), 539.1 (1.31), 540.8 (1.38)", "LAK, whole hole": "535.6 (0.82), 538.4 (1.40)"}, "edge_eV": {"r²SCAN, whole hole": 533.43, "r²SCAN, half a hole": 533.32, "LAK, whole hole": 533.53}, "mean_energy_eV": {"r²SCAN, whole hole": 539.68, "r²SCAN, half a hole": 540.41, "LAK, whole hole": 539.7}}, "change_from_the_perfect_film_eV": {"edge": {"r²SCAN, whole hole": 1.74, "r²SCAN, half a hole": 1.76, "LAK, whole hole": 1.89}, "mean energy": {"r²SCAN, whole hole": 1.32, "r²SCAN, half a hole": 1.8, "LAK, whole hole": 1.35}}, "run_times": ["r²SCAN ground state, with core levels and field gradients, in VASP, 2 runs (168 to 169 atoms): 471 to 804 s each on 16 vCPUs (AMD EPYC, Intel Xeon).", "r²SCAN single point with a core hole, and its absorption at that density, in VASP, 2 runs (168 to 169 atoms): 1,274 to 1,953 s each on 16 vCPUs (AMD EPYC, Intel Xeon).", "r²SCAN single point with half a core hole, and its absorption at that density, in VASP, 2 runs (168 to 169 atoms): 1,997 to 2,344 s each on 16 vCPUs (AMD EPYC, Intel Xeon).", "LAK single point with a core hole, and its absorption at that density, in VASP, 2 runs (168 to 169 atoms): 1,918 to 2,740 s each on 16 vCPUs (AMD EPYC).", "LAK ground state, with core levels and field gradients, in VASP, 2 runs (168 to 169 atoms): 669 to 822 s each on 16 vCPUs (Intel Xeon)."]}